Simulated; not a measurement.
{"material": "amorphous Si₇₂B₂₈ oxide", "family": "silicate glasses and oxynitrides", "design": {"base": "Si", "second": "B", "second_percent": 28, "third": null, "third_percent": 0, "fourth": null, "fourth_percent": 0, "nitrogen": 0}, "nominal_atomic_percent": {"B": 9.79, "O": 65.03, "Si": 25.17}, "method": "One cell of this glass, which learned potentials quenched from the melt and DFT then relaxed. One cell's values scatter about the glass's. Springs kept the hot anions from pairing. So fast a quench leaves more disorder than a real glass has, and the composition may really crystallise or unmix. VASP then calculated the cells in r²SCAN+rVV10 at one k-point, without spin. A cell counts as relaxed if no force is over 0.15 eV/Å. A learned potential proposes how the ions follow a strain or a field, and directions in which it slides are pinned. That can leave one cell's modulus a fifth too high. The moduli are Voigt's averages, an upper bound. Neighbours are counted within 1.32 times the cation's usual distance to its three nearest anions, and their means are over the cations. The mean bond length averages each kind of bond's median. The formation energy is from the elements' crystals and molecules, whose runs had their own cutoff and k-meshes, with no correction. The electrons' responses are plain r²SCAN's. The spectrum is of independent electrons on a finer mesh, with the empty bands raised by HSE06's shift. Tauc's line is fitted where α is 30,000 to 200,000 per cm, and no gap is given where it ends well below the cells' lowest transitions. The index is at 633 nm, from ε∞ in a finite field, with that spectrum's dispersion.", "check_against_measurements": {"summary": "Against measurements on dense films and bulk glasses of oxides and oxynitrides, this method's mean error, and its root-mean-square error in a change, were: density 1% low and 5% (45 cases); Young's modulus 18% low and 21% (29 cases); index 1% high and 3% (34 cases); dielectric constant κ 3% low and 37% (76 cases); Tauc gap 13% low and 23% (31 cases, and 1 with no value). Over amorphous materials of all sorts, they were 1% high and 2% for 50 bond lengths, and 1% high and 13% for 53 coordination numbers. No formation energy or thermal conductivity was compared.", "properties": {"density": {"bar": "met", "least_change_taken_as_resolved": "12%"}, "Young's modulus": {"bar": "missed, with an error in a change of 21% (23% among films), against a bar of 11% and 64% for predicting no change", "least_change_taken_as_resolved": "26%"}, "refractive index": {"bar": "missed, with an error in a change of 4.1% among films, against a bar of 3.5% and 19% for predicting no change", "least_change_taken_as_resolved": "7%"}, "dielectric constant κ": {"bar": "missed, with an error in a change of 37% (45% among films), against a bar of 15% and 90% for predicting no change", "least_change_taken_as_resolved": "45%"}, "Tauc gap": {"bar": "missed, with an error in a change of 23%, against a bar of 9% and 39% for predicting no change", "least_change_taken_as_resolved": "26%"}, "mean bond length": {"bar": "missed, with an error in a change of 2.7% among films, against a bar of 2% and 22% for predicting no change", "least_change_taken_as_resolved": "4%"}, "mean coordination number": {"bar": "missed, with an error in a change of 13% (15% among films), against a bar of 10% and 69% for predicting no change", "least_change_taken_as_resolved": "17%"}}}, "atoms_in_the_cell": {"B": 10, "O": 67, "Si": 26}, "density_g_per_cm3": 2.215, "youngs_modulus_gpa": 58.533, "mean_coordination": 3.694, "mean_bond_length_angstrom": 1.564, "formation_energy_ev_per_atom": -2.835, "static_dielectric_constant": 3.854, "refractive_index": 1.482, "tauc_gap_ev": 7.9, "bulk_modulus_gpa": 32.088, "shear_modulus_gpa": 24.471, "electronic_dielectric_constant": 2.172, "hse06_gap_between_levels_at_gamma_ev": 7.062, "failures": [], "structure_from_the_learned_potential": {"cubic_cell_side_angstrom": 11.282, "positions_angstrom": {"B": [[8.405, 2.803, 10.249], [0.224, 10.353, 8.991], [4.252, 8.952, 4.23], [10.406, 3.116, 7.019], [0.53, 10.99, 3.843], [4.26, 7.076, 8.821], [1.674, 4.538, 0.424], [1.411, 3.889, 7.898], [8.708, 3.743, 5.274], [4.151, 7.254, 2.394]], "O": [[0.767, 5.269, 1.137], [1.44, 3.187, 0.314], [1.094, 9.799, 3.486], [0.299, 10.038, 0.644], [10.248, 8.796, 4.692], [0.5, 0.043, 5.15], [1.107, 7.338, 3.928], [2.223, 4.136, 6.828], [0.061, 3.713, 7.822], [1.994, 4.978, 4.386], [11.118, 7.635, 10.899], [4.154, 1.039, 3.208], [9.445, 5.505, 1.045], [1.779, 0.746, 1.102], [3.966, 5.75, 8.792], [3.818, 9.219, 5.488], [7.857, 7.872, 5.023], [2.804, 5.074, 11.126], [8.398, 2.467, 4.764], [2.728, 2.95, 2.485], [8.332, 8.421, 9.17], [9.144, 9.236, 0.308], [0.237, 6.099, 6.042], [10.363, 7.879, 7.55], [8.35, 2.637, 0.266], [5.84, 11.175, 1.494], [6.768, 9.733, 10.788], [0.917, 0.237, 8.962], [1.019, 2.654, 4.979], [3.668, 3.019, 4.934], [5.694, 0.855, 10.297], [3.392, 1.178, 9.111], [6.143, 5.963, 4.02], [4.828, 7.625, 9.953], [8.578, 10.78, 4.509], [4.261, 8.075, 1.317], [2.995, 10.286, 7.694], [8.459, 2.994, 9.048], [1.076, 6.705, 8.67], [4.304, 5.901, 2.237], [8.626, 1.268, 2.496], [1.613, 8.264, 6.621], [3.946, 7.762, 3.642], [10.56, 1.773, 6.712], [2.022, 3.884, 9.098], [4.58, 3.415, 9.716], [5.296, 3.544, 2.975], [2.428, 7.917, 10.751], [4.207, 10.015, 10.949], [3.864, 1.953, 0.374], [6.786, 5.126, 1.562], [5.055, 9.853, 3.592], [10.664, 8.174, 2.182], [1.965, 1.293, 6.912], [7.577, 7.198, 0.144], [3.988, 7.847, 7.731], [10.293, 3.291, 1.998], [0.959, 9.225, 9.155], [8.62, 9.59, 6.766], [10.813, 5.341, 3.47], [10.409, 1.102, 0.55], [8.228, 6.89, 2.773], [9.466, 3.872, 6.4], [10.167, 10.277, 8.764], [6.512, 0.808, 3.932], [8.314, 4.968, 4.724], [11.225, 0.44, 2.865]], "Si": [[0.686, 5.898, 4.478], [3.388, 4.537, 9.677], [10.617, 8.744, 0.687], [2.247, 3.677, 5.297], [8.001, 6.183, 1.335], [1.085, 7.802, 9.886], [0.508, 7.22, 7.194], [5.63, 10.782, 11.221], [3.936, 8.412, 11.061], [7.921, 8.625, 10.724], [8.768, 9.272, 5.187], [10.664, 4.865, 1.914], [3.091, 8.891, 6.881], [9.424, 2.086, 1.379], [7.694, 6.423, 4.237], [9.361, 9.029, 8.08], [0.279, 0.236, 1.267], [5.409, 0.038, 3.043], [4.418, 1.855, 10.144], [8.102, 1.024, 4.011], [0.66, 1.416, 5.961], [5.629, 5.107, 2.719], [0.108, 8.523, 3.579], [2.354, 0.39, 8.199], [2.449, 2.195, 1.081], [4.029, 2.636, 3.409]]}}, "structure_relaxed_by_dft": {"cubic_cell_side_angstrom": 11.271, "positions_angstrom": {"B": [[8.578, 2.697, 10.137], [0.199, 10.352, 8.995], [4.255, 8.942, 4.247], [10.346, 3.108, 7.075], [0.525, 10.993, 3.844], [4.246, 7.091, 8.818], [1.688, 4.535, 0.426], [1.384, 3.907, 7.911], [8.714, 3.731, 5.261], [4.148, 7.24, 2.408]], "O": [[0.778, 5.265, 1.137], [1.453, 3.18, 0.311], [1.11, 9.806, 3.489], [0.293, 10.022, 0.626], [10.262, 8.783, 4.695], [0.476, 0.064, 5.148], [1.134, 7.337, 3.909], [2.184, 4.155, 6.826], [0.039, 3.713, 7.851], [2.001, 4.981, 4.377], [11.082, 7.618, 10.882], [4.142, 1.018, 3.249], [9.443, 5.511, 1.035], [1.794, 0.733, 1.107], [3.979, 5.758, 8.796], [3.795, 9.234, 5.491], [7.871, 7.856, 5.007], [2.824, 5.071, 11.125], [8.434, 2.452, 4.739], [2.718, 2.932, 2.5], [8.298, 8.436, 9.158], [9.118, 9.22, 0.319], [0.227, 6.107, 6.02], [10.323, 7.875, 7.539], [8.412, 2.647, 0.165], [5.816, 11.173, 1.506], [6.728, 9.705, 10.811], [0.9, 0.247, 8.994], [0.996, 2.663, 4.982], [3.65, 3.014, 4.95], [5.69, 0.848, 10.293], [3.371, 1.186, 9.134], [6.15, 5.933, 4.019], [4.807, 7.653, 9.95], [8.599, 10.764, 4.452], [4.221, 8.068, 1.33], [2.96, 10.296, 7.696], [8.725, 2.771, 8.929], [1.061, 6.702, 8.648], [4.316, 5.888, 2.235], [8.598, 1.284, 2.442], [1.577, 8.286, 6.61], [3.955, 7.746, 3.662], [10.527, 1.772, 6.735], [2.029, 3.9, 9.097], [4.59, 3.413, 9.706], [5.284, 3.519, 2.98], [2.402, 7.911, 10.741], [4.168, 10.022, 10.963], [3.878, 1.964, 0.393], [6.792, 5.093, 1.565], [5.085, 9.831, 3.617], [10.663, 8.174, 2.185], [1.934, 1.312, 6.931], [7.556, 7.176, 0.13], [3.943, 7.855, 7.732], [10.287, 3.292, 1.983], [0.927, 9.217, 9.15], [8.604, 9.599, 6.736], [10.805, 5.351, 3.46], [10.423, 1.103, 0.526], [8.205, 6.893, 2.754], [9.429, 3.875, 6.415], [10.134, 10.279, 8.748], [6.523, 0.808, 3.929], [8.334, 4.948, 4.678], [11.203, 0.436, 2.851]], "Si": [[0.694, 5.904, 4.463], [3.402, 4.542, 9.67], [10.598, 8.73, 0.686], [2.229, 3.683, 5.301], [7.99, 6.168, 1.322], [1.061, 7.793, 9.871], [0.483, 7.224, 7.178], [5.601, 10.771, 11.227], [3.902, 8.414, 11.066], [7.894, 8.614, 10.718], [8.772, 9.265, 5.16], [10.659, 4.87, 1.907], [3.06, 8.904, 6.878], [9.43, 2.091, 1.34], [7.701, 6.405, 4.224], [9.325, 9.035, 8.062], [0.29, 0.227, 1.256], [5.407, 0.03, 3.064], [4.419, 1.857, 10.146], [8.116, 1.026, 3.976], [0.631, 1.431, 5.973], [5.628, 5.08, 2.72], [0.131, 8.524, 3.576], [2.328, 0.409, 8.217], [2.452, 2.188, 1.088], [4.017, 2.618, 3.428]]}}, "run_times": ["melt and quench on the learned potential PET-MAD-S 1.6, 6 runs (100 to 103 atoms): 3,117 to 4,830 s each on 4 vCPUs (AMD EPYC, Intel Xeon).", "r²SCAN+rVV10 relaxation in VASP, 6 runs (100 to 103 atoms): 241 to 648 s each on 16 vCPUs (AMD EPYC, Intel Xeon).", "r²SCAN response to a field in VASP, 4 runs (100 to 103 atoms): 569 to 1,687 s each on 16 vCPUs (AMD EPYC, Intel Xeon).", "r²SCAN response to a field in VASP (again, by damped steps, as the Born charges had missed their sum rule), 3 runs (100 to 103 atoms): 1,011 to 1,129 s each on 16 vCPUs (Intel Xeon).", "r²SCAN+rVV10 force constants in VASP, 4 runs (100 to 103 atoms): 409 to 739 s each on 16 vCPUs (AMD EPYC, Intel Xeon).", "r²SCAN+rVV10 elastic constants in VASP, 6 runs (100 to 103 atoms): 703 to 1,034 s each on 16 vCPUs (AMD EPYC, Intel Xeon).", "HSE06 levels in VASP, 4 runs (100 to 103 atoms): 112 to 147 s each on 16 vCPUs (AMD EPYC, Intel Xeon).", "r²SCAN optical spectrum in VASP, 4 runs (100 to 103 atoms): 348 to 717 s each on 16 vCPUs (AMD EPYC, Intel Xeon)."]}